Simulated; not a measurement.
{"formula": "Zr3O", "space_group": "P6_322", "property": "lattice thermal conductivity", "of": {"temperature_K": 600}, "method": {"name": "the phonons' Boltzmann equation with three-phonon, four-phonon and isotope scattering but none by electrons, and wave-like tunnelling between branches, on forces from r²SCAN", "program": "The DFT code, phono3py 4.13 and FourPhonon 1.3, with our own scripts for the force constants", "known_error": "In our test on six metals, against the lattice's part in published calculations that have the electrons' scattering, three came within 15% and three were about 2 to 4 times too high, and four carbides and nitrides that we checked for their high values were 4 to 9 times too high."}, "notes": ["The conductivity is a mean over directions, for the perfect lattice as it is at 0 K, whether or not that survives to this temperature.", "The force constants were fitted to the forces in 108 randomly displaced supercells, without the long-range forces of Born charges, which need a gap.", "In r²SCAN the crystal has no gap, or one of under 0.1 eV. Heat that electrons carry, which is most of a good metal's, is left out, and so is their scattering of phonons. In our test, InAs, InSb and black phosphorus, whose calculated gaps are under 0.1 eV, came within 13% of their measured conductivities. Cu, TiC and θ-TaN came within 15% of the lattice's part in published calculations that have that scattering, but W was 4 times as high. Al was about 2 to 3.5 times as high as published even without it. TiN, HfN, TaC and NbC, which were checked for their high values, were 4 to 9 times as high as published lattice parts.", "The strongest bonds set the cubic forces' share, which says little of a loosely held atom.", "The carriers' medians are weighted by the heat that each mode carries, and that of the free path needn't be the product of the other two. These medians follow whichever modes still carry the heat, so more scattering can raise them.", "Branches are counted from the lowest at each wavevector.", "The phonons' mesh has 1,331 wavevectors, and a listed mode's share of the heat is that of all its equivalent wavevectors together. The modes nearest Γ also stand for the longer waves that the mesh misses, so their shares, and those of the lowest frequencies, depend on the mesh.", "Tunnelling between branches is in the conductivity, and is left out of the shares of the heat and of the medians.", "The grains' walls are taken to scatter every phonon. The values by axis within one grain have the bulk crystal's tunnelling.", "The heat capacity and the diffusivity too are the vibrations' alone.", "The supercells' electrons are smeared by 0.2 eV, which weakens any anomaly that comes from the Fermi surface.", "Wavevectors q are in the reciprocal axes of the conventional cell.", "The remaining notes are on the crystal's structure and ground state.", "A real form can lie above another if it is made at high pressure or temperature. DFT can also misrank two forms, as r²SCAN puts rutile above anatase, and hcp Co above bcc."], "caution": "Some of these results are doubtful; see the notes after them.", "structure": {"cell": {"a": 5.65, "c": 5.197}, "sites": [["Zr", "6g", 0.3399, 0, 0], ["O", "2c", "1/3", "2/3", 0.25]], "relaxed_in": "r²SCAN", "starting_structure": "a calculated one from the Materials Project"}, "values": {"conductivity_W_per_m_K": 5.7, "conductivity_by_axis_W_per_m_K": {"a": 4.8, "b": 4.8, "c": 7.6}, "isotopically_pure_conductivity_W_per_m_K": 6.0, "conductivity_in_100_nm_grains_W_per_m_K": 4.6, "conductivity_by_axis_within_one_100_nm_grain_W_per_m_K": {"a": 3.8, "b": 3.8, "c": 6.0}, "frequency_below_which_heat_is_carried_in_100_nm_grains_cm-1": {"50%": 98, "90%": 162}, "percent_of_heat_by_the_lowest_three_branches_in_100_nm_grains": 62, "lattice_thermal_diffusivity_mm2_per_s": 2.6, "isochoric_heat_capacity_MJ_per_m3_K": 2.24, "heat_carriers": {"median_free_path_nm": 16, "median_speed_km_per_s": 2.5, "median_lifetime_ps": 7.6, "percent_of_heat_capacity_that_carries_half_the_heat": 3.6}, "frequency_below_which_heat_is_carried_cm-1": {"50%": 90, "90%": 153}, "percent_of_heat_by_frequency_cm-1": {"0 to 40": 13, "40 to 60": 14, "60 to 80": 16, "80 to 100": 14, "100 to 120": 15, "120 to 140": 13, "140 to 160": 7, "160 to 180": 4, "over 180": 5}, "percent_of_heat_by_branch": {"1": 21, "2": 22, "3": 25, "4": 8, "5": 7, "6": 4, "7 to 24": 14}, "modes_that_carry_the_most_heat": [{"branch": 3, "at": "q = (1/11, 0, 1/11)", "equivalent_wavevectors": 12, "frequency_cm-1": 49, "speed_km_per_s": 5.5, "lifetime_ps": 18, "percent_of_heat": 4.1}, {"branch": 3, "at": "q = (1/11, 0, 0)", "equivalent_wavevectors": 6, "frequency_cm-1": 35, "speed_km_per_s": 5.4, "lifetime_ps": 20, "percent_of_heat": 2.5}, {"branch": 3, "at": "q = (0, 0, 1/11)", "equivalent_wavevectors": 2, "frequency_cm-1": 34, "speed_km_per_s": 5.9, "lifetime_ps": 33, "percent_of_heat": 1.7}, {"branch": 2, "at": "q = (1/11, 0, 1/11)", "equivalent_wavevectors": 12, "frequency_cm-1": 27, "speed_km_per_s": 3.2, "lifetime_ps": 22, "percent_of_heat": 1.6}, {"branch": 3, "at": "q = (1/11, 0, 2/11)", "equivalent_wavevectors": 12, "frequency_cm-1": 76, "speed_km_per_s": 5.4, "lifetime_ps": 9.6, "percent_of_heat": 1.6}, {"branch": 3, "at": "q = (1/11, 1/11, 1/11)", "equivalent_wavevectors": 12, "frequency_cm-1": 68, "speed_km_per_s": 5.1, "lifetime_ps": 10, "percent_of_heat": 1.5}, {"branch": 2, "at": "q = (1/11, 0, 0)", "equivalent_wavevectors": 6, "frequency_cm-1": 21, "speed_km_per_s": 3.4, "lifetime_ps": 26, "percent_of_heat": 1.3}, {"branch": 1, "at": "q = (1/11, 0, 1/11)", "equivalent_wavevectors": 12, "frequency_cm-1": 26, "speed_km_per_s": 3.0, "lifetime_ps": 18, "percent_of_heat": 1.2}], "heat_capacity_weighted_anharmonic_linewidth_percent_of_frequency": 1.5, "cubic_forces_at_classical_thermal_displacements_percent_of_harmonic": 20, "four_phonon_percent_of_heat_carrying_phonons_scattering": 7, "tunnelling_percent_of_conductivity": 2}, "ground_state": {"method": "r²SCAN", "program": "dft", "energy_above_hull_meV_per_atom": 7, "magnetic_order": "none"}, "notes_on_the_results": {"notes": ["Its phonons live so long that scattering by electrons, which is left out, may well dominate. So the conductivity may be several times too high, and fall too fast with temperature.", "The conductivity would be 9% higher without four-phonon scattering, and 1% lower in the relaxation-time approximation.", "Our own correction for the longest sound waves, which phono3py's mesh samples poorly, gives 6% of the conductivity.", "Tunnelling isn't calculated again for the mean values without four-phonon scattering, with one isotope of each element and in grains, but is held at 0.14 W/(m K).", "By the fitted force constants, the lowest optical mode at Γ is 105 cm⁻¹, with 100% of its kinetic energy on Zr; and the lowest mode of the waves that double the cell, at A, is 85 cm⁻¹, moving the atoms mostly perpendicular to c, with 98% of its kinetic energy on Zr.", "A separate calculation of its harmonic spectrum, by frozen waves, found no imaginary mode at its own wavevectors.", "The remaining notes are on the crystal's structure and ground state.", "The crystal lies 7 meV per atom above another structure of this formula, a measured one (COD 1535864) in space group R-3c."]}, "run_times": {"this_property": ["Drawing of randomly displaced supercells: 1 s on 4 vCPUs (AMD EPYC).", "r²SCAN single point, 112 runs: from 13 s (24 atoms, 45 k-points) to 50 s (40 atoms, 72 k-points) on 16 vCPUs (AMD EPYC), summing to 40 min.", "phono3py and FourPhonon, phonon Boltzmann transport with three-phonon scattering and randomly sampled four-phonon processes, after a fit of force constants to given forces (8 atoms, 1,331 three-phonon q-points): 2.8 min on 16 vCPUs (AMD EPYC).", "Together these used 11 vCPU-hours."]}}